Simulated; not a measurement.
{"material": "amorphous SiO₂/largely crystalline HfO₂ with an oxide layer of 75% Pb and 25% Cs", "family": "dipole layers between amorphous silica and largely crystalline hafnia", "design": {"dopant": "Cs", "codopant": "Pb", "share": 75}, "added_cations_1e14_per_cm2": {"Cs": 1.81, "Pb": 5.44}, "method": "Learned potentials made this structure. NEP89 quenched the two films, and PET-MAD relaxed them, and then, with every mass set to 25 u, melted the middle of the stack at 5000 K, held it at 3200 K for 4.5 ps, cooled it to 1400 K in 9 ps and then to 100 K, and relaxed it. r²SCAN at 500 eV (PAW, Γ point, dipole correction) then relaxed it for up to 12 steps, towards 0.12 eV/Å. Atoms tagged 0 stayed where the potentials put them, and those tagged 2 moved as one body. The undoped stacks' and crystalline oxides' values were calculated beforehand in the DFT code, with the same PAW files. A threshold shift is the vacuum step of a blank, which is the same stack with a layer of HfO₂, less this stack's.", "check_against_measurements": "This method missed its check: for six elements, differences between mean shifts were 0.32 V off, where 0.25 was allowed and predicting no change gives 0.44. That supports a large change's direction, and not its size. The other quantities are unchecked. No measured shift was compared for Cs. No measured shift was compared for Pb.", "limits": "There is no silicon channel, gate metal or fixed charge, and the layer was put at the interface by hand. The potentials have no explicit long-range electrostatics. PET-MAD's energies favour large dipoles more than r²SCAN's do, so it probably exaggerates differences between layers. The slab's free faces can set its gap. The melt's height is fixed by an assumed volume for each oxide, which the added thickness mostly repeats.", "note": "This is one small glass. Its step scatters from glass to glass by 0.6 to 1.2 V, depending on the layer, so only the mean of many is a prediction. A state's shares are as the DFT code divides it among the atoms, and another division would give other shares.", "zero_of_the_shifts": "The blank only adds HfO₂ to HfO₂, which should shift nothing, yet its vacuum step lies 0.26 ± 0.05 V from that of the stack with no layer, for an unknown cause. So the zero of these shifts is unsure by about that much, and those from the blank were mostly more negative than the measured ones.", "threshold_shift_of_all_cells_V": {"mean": -1.32, "standard_error": 0.08, "cells": 127, "mean_from_the_stack_with_no_layer": -1.052}, "r2SCAN": {"vacuum_step_hafnia_less_silica_eV": -0.051, "slab_gap_eV": 3.546, "highest_filled_state_shares": {"O": 0.95, "Si": 0.0, "Hf": 0.05, "Pb": 0.01, "Cs": 0.0}, "lowest_empty_state_shares": {"O": 0.44, "Si": 0.02, "Hf": 0.05, "Pb": 0.49, "Cs": 0.01}, "threshold_shift_V": -1.244, "largest_force_left_eV_per_angstrom": 0.084, "dopants": {"Cs": {"effective_coordination_number": 7.59, "oxygen_bond_angstrom": 3.261, "share_of_its_oxygens_on_Si": 0.56, "share_of_its_oxygens_on_Hf": 0.44}, "Pb": {"effective_coordination_number": 3.68, "oxygen_bond_angstrom": 2.382, "share_of_its_oxygens_on_Si": 0.16, "share_of_its_oxygens_on_Hf": 0.84}}, "Si_O_Si_bridges": 46, "oxygens_on_one_Si": 4, "O_O_bonds": 0}, "structure_from_the_learned_potentials": {"cell_angstrom": [10.5, 10.5, 30.0], "elements": "O O Si O O O O Si O O O Si O O O Si O Si Si O O O O O O O Si O Si Si O O O Si O O Si O Si O Si O O O O Si O O Si O Si O O O O Si O O Si O O Si Si O O Si Si O Si Si O O O O Hf O O O O O O O O O Hf Hf O Hf Hf O O Hf O Hf O O O Hf O Hf Hf O O O O O O Hf Hf O O O Hf Hf O O Hf O Hf O O Hf O O O Hf O O O O Hf Hf O Hf O O O Hf O O O O Hf Hf Pb Pb O O Pb O Pb Pb O Cs Pb Cs O O O", "tags": "100010011000011001001011001001101010111110011001111100111000010011110011221211122212221211122112112121212221221112121211222212211112221121112121111111111111111", "positions_angstrom": [[6.341, 8.96, 10.05], [10.329, 9.98, 5.554], [3.38, 1.358, 6.257], [6.757, 5.049, 8.451], [0.623, 9.481, 10.142], [6.169, 8.656, 5.753], [4.841, 9.188, 7.936], [3.304, 9.249, 11.76], [6.263, 4.282, 13.568], [3.032, 5.545, 5.328], [8.821, 7.913, 5.63], [7.364, 7.682, 6.297], [7.902, 3.769, 6.482], [8.026, 6.978, 10.319], [3.414, 1.958, 10.602], [0.332, 0.782, 6.372], [10.494, 8.426, 7.662], [4.281, 2.032, 9.233], [10.331, 9.633, 8.751], [9.469, 2.91, 8.478], [9.718, 8.502, 12.41], [4.723, 3.605, 9.078], [4.825, 6.03, 10.287], [5.428, 0.871, 9.43], [10.488, 4.592, 6.774], [1.016, 7.548, 5.363], [10.226, 3.615, 9.747], [3.54, 8.05, 5.991], [9.413, 3.357, 6.917], [4.669, 6.421, 11.884], [10.249, 2.996, 13.328], [0.295, 0.471, 7.976], [0.323, 2.533, 10.753], [10.304, 8.426, 6.032], [3.784, 7.743, 12.111], [1.853, 0.997, 5.936], [0.24, 9.503, 11.754], [6.035, 6.742, 12.704], [3.464, 1.602, 12.187], [4.437, 2.568, 13.024], [0.409, 2.001, 12.29], [9.912, 2.078, 6.05], [6.963, 6.157, 5.993], [6.775, 4.567, 10.866], [0.946, 4.571, 9.248], [3.625, 4.202, 6.095], [1.872, 6.428, 7.494], [1.784, 9.247, 12.303], [7.693, 8.297, 9.414], [3.704, 9.46, 10.203], [5.702, 4.783, 9.656], [10.284, 0.507, 12.238], [3.558, 1.579, 7.864], [3.666, 2.724, 5.405], [3.951, 5.149, 12.622], [5.086, 9.766, 9.404], [3.972, 0.068, 12.48], [4.324, 0.111, 5.79], [2.386, 6.914, 6.01], [5.187, 4.408, 6.462], [7.48, 7.823, 7.896], [6.98, 5.752, 13.613], [4.714, 9.126, 6.334], [2.556, 3.998, 7.318], [8.325, 5.669, 12.678], [8.092, 5.532, 11.058], [4.652, 4.044, 13.653], [1.97, 1.81, 12.739], [6.7, 4.818, 6.839], [1.29, 4.928, 7.73], [9.336, 4.685, 10.541], [8.782, 9.5, 9.308], [6.412, 5.725, 24.607], [1.162, 8.479, 22.846], [10.028, 8.867, 19.178], [1.154, 5.751, 22.655], [3.603, 8.445, 16.666], [2.924, 9.91, 21.037], [8.305, 4.972, 18.621], [4.666, 8.481, 22.835], [4.664, 0.505, 22.65], [6.412, 0.475, 24.602], [9.87, 4.862, 21.014], [2.909, 5.726, 24.601], [9.914, 9.599, 23.144], [8.16, 1.762, 24.24], [8.555, 7.503, 19.784], [8.161, 7.01, 24.237], [2.418, 7.868, 18.202], [2.912, 4.474, 21.02], [0.822, 4.235, 18.837], [4.662, 1.763, 24.233], [4.66, 3.229, 22.844], [4.646, 0.142, 20.433], [5.08, 4.169, 18.536], [9.912, 8.163, 24.672], [6.46, 4.388, 21.024], [8.166, 0.83, 20.634], [6.41, 8.166, 24.659], [4.678, 5.216, 20.284], [4.662, 7.016, 24.228], [10.048, 1.521, 17.395], [6.41, 2.916, 24.668], [3.319, 6.385, 19.261], [1.158, 3.226, 22.844], [9.909, 5.722, 24.607], [8.168, 8.476, 22.846], [6.708, 8.429, 19.438], [9.907, 4.345, 23.137], [9.908, 2.914, 24.664], [6.069, 0.594, 17.107], [1.372, 9.556, 18.639], [8.012, 5.62, 20.47], [2.908, 4.347, 23.137], [8.063, 10.114, 19.022], [2.915, 8.165, 24.658], [5.414, 9.252, 16.646], [9.915, 0.473, 24.616], [8.431, 0.45, 17.047], [4.89, 9.241, 18.989], [2.909, 2.915, 24.664], [2.915, 9.598, 23.133], [8.167, 0.5, 22.659], [4.663, 5.75, 22.651], [0.761, 7.248, 19.652], [1.16, 1.762, 24.236], [2.916, 0.474, 24.601], [6.097, 6.698, 20.167], [7.665, 2.442, 17.658], [6.474, 9.711, 21.058], [5.728, 2.236, 18.383], [6.412, 4.347, 23.138], [8.158, 3.222, 22.844], [1.159, 7.012, 24.236], [9.88, 9.993, 20.889], [3.997, 1.436, 19.086], [8.159, 5.75, 22.655], [1.198, 5.461, 20.385], [1.317, 6.804, 16.975], [8.507, 0.627, 15.061], [1.157, 0.504, 22.655], [9.299, 2.27, 20.059], [6.418, 9.598, 23.133], [9.478, 3.282, 18.295], [8.907, 6.565, 16.836], [8.621, 3.027, 14.823], [9.901, 4.239, 16.399], [6.339, 1.618, 20.143], [5.186, 5.709, 16.639], [7.215, 6.094, 15.148], [1.392, 0.96, 20.278], [1.618, 4.618, 16.741], [9.476, 9.16, 17.235], [1.214, 10.236, 15.435], [7.572, 9.87, 13.403], [0.857, 6.031, 12.924], [6.148, 9.126, 14.88], [6.68, 7.947, 17.47], [4.17, 4.273, 15.152]]}, "structure_after_r2SCAN": {"cell_angstrom": [10.5, 10.5, 30.0], "elements": "O O Si O O O O Si O O O Si O O O Si O Si Si O O O O O O O Si O Si Si O O O Si O O Si O Si O Si O O O O Si O O Si O Si O O O O Si O O Si O O Si Si O O Si Si O Si Si O O O O Hf O O O O O O O O O Hf Hf O Hf Hf O O Hf O Hf O O O Hf O Hf Hf O O O O O O Hf Hf O O O Hf Hf O O Hf O Hf O O Hf O O O Hf O O O O Hf Hf O Hf O O O Hf O O O O Hf Hf Pb Pb O O Pb O Pb Pb O Cs Pb Cs O O O", "tags": "100010011000011001001011001001101010111110011001111100111000010011110011221211122212221211122112112121212221221112121211222212211112221121112121111111111111111", "positions_angstrom": [[6.348, 8.947, 10.045], [10.329, 9.98, 5.554], [3.38, 1.358, 6.257], [6.757, 5.049, 8.451], [0.644, 9.466, 10.119], [6.169, 8.656, 5.753], [4.841, 9.188, 7.936], [3.304, 9.203, 11.753], [6.28, 4.238, 13.49], [3.032, 5.545, 5.328], [8.821, 7.913, 5.63], [7.364, 7.682, 6.297], [7.902, 3.769, 6.482], [8.039, 6.96, 10.296], [3.405, 1.926, 10.582], [0.332, 0.782, 6.372], [10.494, 8.426, 7.662], [4.286, 2.026, 9.232], [10.331, 9.633, 8.751], [9.469, 2.91, 8.478], [9.706, 8.467, 12.341], [4.723, 3.605, 9.078], [4.826, 6.01, 10.294], [5.428, 0.858, 9.428], [10.488, 4.592, 6.774], [1.016, 7.548, 5.363], [10.245, 3.598, 9.746], [3.54, 8.05, 5.991], [9.413, 3.357, 6.917], [4.663, 6.378, 11.898], [10.251, 2.981, 13.265], [0.295, 0.471, 7.976], [0.352, 2.493, 10.711], [10.304, 8.426, 6.032], [3.782, 7.704, 12.116], [1.853, 0.997, 5.936], [0.247, 9.474, 11.728], [6.036, 6.697, 12.696], [3.469, 1.56, 12.165], [4.471, 2.511, 12.975], [0.424, 1.972, 12.255], [9.912, 2.078, 6.05], [6.963, 6.157, 5.993], [6.799, 4.544, 10.844], [0.956, 4.56, 9.24], [3.625, 4.202, 6.095], [1.872, 6.428, 7.494], [1.781, 9.2, 12.28], [7.702, 8.29, 9.417], [3.71, 9.418, 10.197], [5.71, 4.775, 9.662], [10.3, 0.478, 12.199], [3.558, 1.579, 7.864], [3.666, 2.724, 5.405], [3.95, 5.1, 12.626], [5.089, 9.751, 9.41], [3.97, 0.026, 12.46], [4.324, 0.111, 5.79], [2.386, 6.914, 6.01], [5.187, 4.408, 6.462], [7.48, 7.823, 7.896], [6.996, 5.705, 13.582], [4.714, 9.126, 6.334], [2.556, 3.998, 7.318], [8.342, 5.658, 12.654], [8.113, 5.517, 11.043], [4.68, 3.98, 13.623], [1.981, 1.78, 12.72], [6.7, 4.818, 6.839], [1.29, 4.928, 7.73], [9.352, 4.664, 10.532], [8.783, 9.501, 9.301], [6.488, 5.617, 24.415], [1.238, 8.371, 22.654], [10.096, 8.746, 18.977], [1.23, 5.643, 22.463], [3.633, 8.392, 16.468], [3.013, 9.79, 20.836], [8.355, 4.837, 18.461], [4.742, 8.373, 22.643], [4.741, 0.398, 22.458], [6.489, 0.367, 24.41], [9.935, 4.749, 20.82], [2.986, 5.618, 24.409], [9.991, 9.491, 22.952], [8.236, 1.654, 24.048], [8.635, 7.376, 19.566], [8.237, 6.903, 24.045], [2.455, 7.689, 17.956], [2.98, 4.392, 20.819], [0.896, 4.069, 18.665], [4.738, 1.656, 24.041], [4.737, 3.122, 22.652], [4.727, 0.042, 20.241], [5.175, 4.077, 18.381], [9.988, 8.056, 24.48], [6.531, 4.28, 20.834], [8.238, 0.698, 20.451], [6.486, 8.058, 24.467], [4.756, 5.133, 20.133], [4.738, 6.908, 24.036], [10.109, 1.401, 17.224], [6.486, 2.808, 24.476], [3.465, 6.303, 19.015], [1.234, 3.119, 22.652], [9.985, 5.614, 24.415], [8.244, 8.368, 22.654], [6.788, 8.323, 19.256], [9.983, 4.238, 22.945], [9.985, 2.806, 24.472], [6.128, 0.494, 16.917], [1.447, 9.4, 18.435], [8.074, 5.521, 20.302], [2.985, 4.239, 22.945], [8.15, 9.985, 18.828], [2.991, 8.057, 24.466], [5.461, 9.154, 16.485], [9.991, 0.366, 24.424], [8.493, 0.328, 16.863], [5.001, 9.172, 18.782], [2.986, 2.807, 24.472], [2.991, 9.49, 22.941], [8.244, 0.392, 22.467], [4.739, 5.643, 22.459], [0.82, 7.076, 19.366], [1.236, 1.654, 24.044], [2.992, 0.366, 24.409], [6.18, 6.61, 20.018], [7.734, 2.322, 17.471], [6.557, 9.601, 20.867], [5.786, 2.133, 18.188], [6.488, 4.239, 22.946], [8.234, 3.115, 22.652], [1.235, 6.905, 24.044], [9.958, 9.864, 20.69], [4.059, 1.347, 18.91], [8.235, 5.642, 22.463], [1.245, 5.321, 20.196], [1.475, 6.548, 16.689], [8.549, 0.54, 14.891], [1.234, 0.396, 22.463], [9.381, 2.138, 19.897], [6.495, 9.491, 22.941], [9.527, 3.15, 18.148], [8.966, 6.435, 16.729], [8.591, 2.951, 14.734], [9.926, 4.11, 16.249], [6.433, 1.504, 19.924], [5.184, 5.658, 16.62], [7.261, 5.986, 15.118], [1.48, 0.814, 20.059], [1.676, 4.341, 16.549], [9.562, 9.046, 17.03], [1.39, 10.34, 15.408], [7.575, 9.848, 13.249], [0.851, 6.104, 13.202], [6.19, 9.051, 14.71], [6.746, 7.849, 17.284], [4.231, 4.146, 15.134]]}, "run_times": ["melt and quench of 2 cells with the learned potential PET-MAD, 64 runs (159 atoms): 3,173 to 6,071 s each on 4 vCPUs (AMD EPYC).", "r²SCAN relaxation, 127 runs (159 atoms): 117 to 1,198 s each on 16 vCPUs (AMD EPYC, Intel Xeon).", "HSE06 single point, 4 runs (159 atoms): 474 to 796 s each on 16 vCPUs (AMD EPYC, Intel Xeon)."]}